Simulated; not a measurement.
{"formula": "Ti3IrGa2", "space_group": "P4/mmm", "property": "Mössbauer parameters", "of": {"nucleus": "193Ir"}, "method": {"name": "r²SCAN", "program": "dft", "known_error": "These runs use the DFT code's usual PAW data, as the ground state did."}, "notes": ["The hyperfine field rests on the calculated magnetic order, leaves out its orbital and dipolar parts, which can be as large, and isn't given as a value. It has hardly been tested at this nucleus, and may be several times off.", "Spin–orbit coupling is left out, which can move the gradients at and beside Ir. In our tests it moved some heavy elements' by next to nothing, and Bi's in Bi₂Se₃ by over half.", "The gradients are those of the magnetic state, whose order, uneven filling of the orbitals or slight distortion can give a site a gradient or an asymmetry that the structure's symmetry forbids."], "caution": "The crystal's structure or ground state is in some doubt; see the notes after the results.", "structure": {"cell": {"a": 3.314, "c": 8.406}, "sites": [["Ti", "1a", 0, 0, 0], ["Ti", "2g", 0, 0, 0.3365], ["Ir", "1d", 0.5, 0.5, 0.5], ["Ga", "2h", 0.5, 0.5, 0.1734]], "relaxed_in": "r²SCAN", "starting_structure": "a calculated one from the Alexandria database"}, "values": {"sites": {"Ir": {"isomer_shift_mm_per_s": 1.31, "quadrupole_splitting_mm_per_s": -3.55, "Vzz_1e21_V_per_m2": -23.0, "asymmetry": 0, "Vzz_axis": "along c (towards a neighbouring Ga)", "contact_hyperfine_field_T": null}}}, "ground_state": {"method": "r²SCAN", "program": "dft", "energy_above_hull_meV_per_atom": 106, "magnetic_order": "ferrimagnetic", "kind_of_order_is_decided_in_this_method": false}, "notes_on_the_results": {"notes": ["The parameters are for atoms at rest. Velocities are for the γ ray of 73 keV. The splitting has the sign of eQVzz, for the ground level's tabulated quadrupole moment Q of +751 mb (Stone, IAEA, INDC(NDS)-0833, 2021).", "At Ir the calculation gives a contact hyperfine field of size 17.4 T.", "By Löwdin's projections in the DFT code, Ir's d orbitals hold 8.00 electrons, and dxy + dx²−y² − (dxz + dyz)/2 − dz² is 0.00, with z along the axis of Vzz. These counts move charge from anions to cations, so they compare only between sites with like neighbours, and to about 0.03 electron. A positive imbalance makes Vzz more positive, but uneven p orbitals, which aren't counted, often outweigh it.", "The isomer shift is against Ir metal, from the density at the nucleus by a straight line that is fitted to the measured shifts of 7 sites. So few sites make the known error itself unsure, and five of them are complex ions, which we calculated in salts of our own choice.", "The remaining notes are on the crystal's structure and ground state.", "DFT often gives a metal weak moments that the real one lacks, so this one's may not be real."]}, "run_times": {"this_property": ["r²SCAN single point with electric field gradients (6 atoms, 4,332 k-points, spin-polarised): 2.1 min on 4 vCPUs (Intel Xeon).", "r²SCAN single point with electric field gradients on a coarser k-mesh as a check (6 atoms, 1,960 k-points, spin-polarised): 2.2 min on 4 vCPUs (Intel Xeon).", "r²SCAN single point (6 atoms, 972 k-points, spin-polarised): 72 s on 4 vCPUs (Intel Xeon).", "Together these used 22 vCPU-minutes."]}}